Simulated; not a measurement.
{"formula": "AgVO3", "space_group": "Cm", "property": "point defect", "of": {"defect": "Mo on V's site", "site": ["V", "2a", 0.4205, 0, 0.6383]}, "method": {"name": "DD-RSH-CAM supercell at one k-point, with the atoms held where r²SCAN left them after a search in PBEsol, and corrected for its size", "program": "Our DFT code for the hybrid's energies, with VASP 6.6.1 for the search and the defect's orbitals, our DFT code for the band gap and the permittivities, and pydefect 0.10.1 for the correction", "known_error": "Seventeen donors' levels were 0.19 eV from measured ones on average, but the six deeper than 0.1 eV were 0.4 off and the worst 1.7. Those checks against measurement, and any on this hybrid's levels in the notes, took its energies from VASP, and weren't repeated with our DFT code's, which are used here."}, "notes": ["Only the nearest neighbours are listed, so longer bonds may be left out.", "The remaining notes are on the crystal's structure and ground state.", "r²SCAN puts Cu's and Ag's filled d levels too high, so such a compound's gap is typically 0.8 to 1.5 eV too narrow, and can close."], "caution": "Some of these results are doubtful; see the notes after them.", "values": {"host_band_gap_eV": 3.75, "stable_charges": [1, 0], "further_charges_may_be_stable": true, "transition_levels": [{"charges": "+1/0", "above_valence_band_eV": 2.04, "below_conduction_band_eV": 1.71}]}, "structure": {"cell": {"a": 18.106, "b": 3.553, "c": 8.012, "beta": 104.64}, "sites": [["Ag", "2a", 0, 0, 0], ["Ag", "2a", 0.0988, 0, 0.7311], ["Ag", "2a", 0.2973, 0, 0.9079], ["Ag", "2a", 0.5508, 0, 0.3697], ["V", "2a", 0.2294, 0, 0.4303], ["V", "2a", 0.4205, 0, 0.6383], ["V", "2a", 0.6772, 0, 0.0944], ["V", "2a", 0.8719, 0, 0.3021], ["O", "2a", 0.1428, 0, 0.4645], ["O", "2a", 0.2005, 0, 0.1529], ["O", "2a", 0.2894, 0, 0.6247], ["O", "2a", 0.3601, 0, 0.3651], ["O", "2a", 0.4279, 0, 0.8517], ["O", "2a", 0.5129, 0, 0.6302], ["O", "2a", 0.5852, 0, 0.104], ["O", "2a", 0.6712, 0, 0.8814], ["O", "2a", 0.7389, 0, 0.3607], ["O", "2a", 0.8126, 0, 0.1024], ["O", "2a", 0.8989, 0, 0.575], ["O", "2a", 0.9587, 0, 0.27]], "relaxed_in": "r²SCAN", "starting_structure": "a calculated one from the Materials Project"}, "ground_state": {"method": "r²SCAN", "program": "our DFT code", "energy_above_hull_meV_per_atom": 0, "magnetic_order": "none"}, "notes_on_the_results": {"notes": ["Charges from +1 to −1 were calculated, in a supercell of 80 atoms whose images lie 10.5 Å apart. There, at one mean-value k-point, away from Γ, VASP relaxed twelve defect structures with PBEsol, and then, with r²SCAN, the best at each charge that the defect held. A relaxation stops, often at its first step in the second functional, once it is predicted to gain under 4 meV more in the first or 8 meV in the second, and that gain is counted. One that runs out of steps may have up to 50 meV left. The size correction (after Kumagai and Oba) uses a static permittivity of 11 to 22 by axis. Of three sites it is on the one that is lowest at a charge of +1, by 0.02 and 0.09 eV in PBEsol. Its other charges were started only there, and on another site its levels may differ. Of the four sites that V has, only three were calculated.", "VASP then ran DD-RSH-CAM on four of the defect's structures and on the perfect cell, with the atoms held. Those are the states that were stable in r²SCAN or might become so, with any other spin that lay lowest in PBEsol but that neither of the two could hold, and the hybrid hasn't tested any other charge. The valence-band top is the perfect cell's highest level, moved by r²SCAN's step from its k-point to the true top, and the gap of 3.7 eV is DD-RSH-CAM's by our DFT code. DD-RSH-CAM's share of exact exchange falls from 100% at short range to 16% at long range, which is the inverse of the crystal's electronic permittivity, and is half way between at 0.3 Å. Where a band edge is made of d levels whose shell isn't full, DD-RSH-CAM's gap can be far too wide: by 1 to 3 eV in the monoxides from MnO to NiO (Liu et al., 2020, J. Phys.: Condens. Matter 32, 015502). In our tests it is 0.7 eV too wide in TiO₂, whose shell is empty, and in LiCoO₂, whose cobalt has no moment, it is 6.5 eV where HSE06 gives 4.2. Our DFT code then ran each of VASP's DD-RSH-CAM supercells again, with its own PAW files, starting from VASP's spins, and sought no other spin. The hybrid's energies and forces, the potentials for its size corrections and the perfect cell's levels are all our DFT code's. VASP's runs give only the shapes and heights of the defect's orbitals, which decide whether a state counts, and the atoms' shares of the spin.", "As the Fermi level rises through the gap, the defect's charge goes from +1 to 0. (+1/0) lies 2.04 eV above the valence-band top and 1.71 eV below the conduction-band bottom. No negative state was found to be stable in the gap.", "At a charge of +1, it has 4 O at 1.75 to 1.88 Å, where V had 4 O at 1.68 to 1.86 Å. At a charge of 0, with one unpaired electron and 79% of the atoms' spin on one V, it has 5 O at 1.75 to 2.00 Å, where V had 4 O at 1.68 to 1.86 Å.", "At a charge of 0, DD-RSH-CAM leaves a force of 3.6 eV/Å, net of any in the perfect cell, on an atom, so that state might gain up to some tenths of an eV by relaxing.", "Where Mo has a partly filled d or f shell, its levels are less sure, since its structures and spins come from semilocal functionals, and a hybrid too can misplace such a shell. At a charge of −1 the extra electrons spread widely from each of the search's usual starting structures that settled in PBEsol, whose conduction band lies too low. A DX centre isn't ruled out."]}, "run_times": {"this_property": ["Our DFT code, r²SCAN DFPT permittivity and Born charges with their ground state (20 atoms, 80 k-points, further k-points of its own for the field's response): 3.0 min on 4 vCPUs (Intel Xeon).", "Our DFT code, RPA@r²SCAN dielectric matrix at one q-point with its ground state (20 atoms, 3 k-points, 1,040 empty bands, 150 eV screening cutoff): 18 s on 16 vCPUs (AMD EPYC).", "Our DFT code, DD-RSH-CAM single point (20 atoms, 60 k-points): 2.0 min on 16 vCPUs (AMD EPYC).", "Our DFT code, DD-RSH-CAM's screened stand-in single point with band energies (20 atoms, 60 k-points, bands at 4 k-points): 5.4 min on 16 vCPUs (AMD EPYC).", "Our DFT code, r²SCAN single point (20 atoms, 60 k-points): 25 s on 4 vCPUs (AMD EPYC).", "Our DFT code, HSE06 single point with band energies (20 atoms, 60 k-points, bands at 4 k-points): 3.6 min on 16 vCPUs (AMD EPYC).", "Our DFT code, r²SCAN single point with band energies (20 atoms, 96 k-points, bands at 4 k-points): 27 s on 4 vCPUs (AMD EPYC).", "Our DFT code, r²SCAN DFPT Γ-point phonons, permittivity and Born charges with their ground state (20 atoms, 80 k-points, further k-points of its own for the field's response): 7 s on one H100 GPU.", "pydefect, finite-size charge corrections, 24 runs: 2 to 3 s each on 4 vCPUs, summing to 62 s.", "Our DFT code, DD-RSH-CAM single point of a supercell, 5 runs (80 atoms, 1 k-point): from 4.2 min to 35 min (spin-polarised) on 4 vCPUs (Intel Xeon), summing to 84 min.", "Its runs, timed or not, include those on the perfect crystal, and the semilocal search for the defect's structures."]}}